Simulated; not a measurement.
{"formula": "KTiO(AsO4)", "space_group": "Pna2_1", "property": "relaxed structure and ground state", "method": {"name": "RPBE", "program": "dft", "in_general": "The crystal is relaxed with density functional theory in a plane-wave PAW code, using RPBE, a GGA functional, with spin. DFT starts from a learned potential's guess (PET-MAD or PET-OMat) where that lies near the starting structure, and from the starting structure too where the guess goes far. A few collinear magnetic orders are tried wherever a moment survives, and the relaxation keeps the starting symmetry unless such an order lowers it. All this is at 0 K, for perfectly ordered crystals, without zero-point energy, spin–orbit coupling, a Hubbard U or long-range dispersion forces."}, "values": {"volume_Å3_per_atom": 15.76, "density_g_per_cm3": 3.19, "formation_energy_eV_per_atom": -2.0, "band_gap_eV": 3.18, "least_direct_gap_eV": 3.18, "magnetic_order": "none"}, "structure": {"cell": {"a": 13.504, "b": 6.756, "c": 11.057}, "sites": [["K", "4a", 0.1073, 0.203, 0], ["K", "4a", 0.1225, 0.7807, 0.2555], ["Ti", "4a", 0.1287, 0.5063, 0.5687], ["Ti", "4a", 0.2475, 0.771, 0.8193], ["As", "4a", 0.0006, 0.3332, 0.3088], ["As", "4a", 0.1809, 0.0082, 0.558], ["O", "4a", 0.0104, 0.5354, 0.6749], ["O", "4a", 0.0133, 0.5006, 0.4215], ["O", "4a", 0.1004, 0.8202, 0.8319], ["O", "4a", 0.1044, 0.1877, 0.2871], ["O", "4a", 0.1072, 0.2078, 0.588], ["O", "4a", 0.1099, 0.8062, 0.522], ["O", "4a", 0.2187, 0.5574, 0.6773], ["O", "4a", 0.2194, 0.4517, 0.4293], ["O", "4a", 0.2417, 0.5437, 0.9346], ["O", "4a", 0.2417, 0.4657, 0.1788]], "relaxed_in": "RPBE", "starting_structure": "a measured one from the Crystallography Open Database", "before_relaxation": {"space_group": "Pna2_1", "cell": {"a": 13.13, "b": 6.581, "c": 10.781}, "sites": [["K", "4a", 0.1075, 0.1977, 0], ["K", "4a", 0.1227, 0.7802, 0.2568], ["Ti", "4a", 0.1256, 0.5058, 0.5689], ["Ti", "4a", 0.2472, 0.7678, 0.819], ["As", "4a", 0.0019, 0.3304, 0.3113], ["As", "4a", 0.1814, 0.0065, 0.5592], ["O", "4a", 0.0066, 0.5341, 0.6784], ["O", "4a", 0.0129, 0.4948, 0.4274], ["O", "4a", 0.0988, 0.8262, 0.8311], ["O", "4a", 0.1061, 0.1822, 0.2926], ["O", "4a", 0.1057, 0.2065, 0.5872], ["O", "4a", 0.1081, 0.8057, 0.5229], ["O", "4a", 0.2177, 0.5555, 0.6813], ["O", "4a", 0.2206, 0.4569, 0.4313], ["O", "4a", 0.238, 0.5414, 0.9376], ["O", "4a", 0.2404, 0.4648, 0.18]]}}, "measured": ["Measured at an unlisted temperature: a = 13.130 Å, b = 6.581 Å and c = 10.781 Å (Mayo et al., Acta Crystallographica B, 1994; COD 2101228). The relaxed volume is 8.3% larger. In the measured cell, the relaxed fractional coordinates put every atom within 0.06 Å of its measured place."], "notes_on_the_results": {"notes": ["Relaxed KTiO(AsO₄): space group Pna2_1, 64 atoms in the primitive cell, 15.76 Å³ per atom, 3.19 g/cm³", "Neighbours: K1 has 9 O at 2.72 to 3.22 Å. K2 has 8 O at 2.78 to 3.23 Å [1 more O at 3.61 Å]. Ti1 and Ti2 have 6 O (1 at 1.74 to 1.78 and 5 at 1.99 to 2.25 Å) [TiO₆ octahedron, uneven bonds, angles 76 to 103°]. As1 and As2 have 4 O at 1.69 to 1.74 Å [AsO₄ tetrahedron, angles 104 to 114°]. O1, O6 and O9 have 1 As at 1.71 to 1.74 Å, 1 Ti at 1.99 to 2.11 Å (As–O–Ti 126 to 130°) and 2 K at 2.93 to 3.23 Å. O2 has 1 As at 1.69 Å, 1 Ti at 2.25 Å (As–O–Ti 128°) and 2 K at 2.72 and 3.02 Å. O3 has 1 As at 1.73 Å, 1 Ti at 2.02 Å (As–O–Ti 132°) and 1 K at 3.19 Å. O4 and O10 have 1 As at 1.72 to 1.73 Å, 1 Ti at 2.04 to 2.11 Å (As–O–Ti 126 to 131°) and 2 K (1 at 2.78 to 2.80 and 1 at 3.18 to 3.22 Å). O5 has 1 As at 1.71 Å and 1 Ti at 2.05 Å (As–O–Ti 132°). O7 and O8 have 2 Ti (1 at 1.74 to 1.78 and 1 at 2.00 to 2.17 Å) (139 to 144° apart) and 2 K at 2.97 to 3.22 Å. The shortest K–As distance is 3.49 Å, Ti–Ti 3.60 Å and K–Ti 3.82 Å.", "Formation energy: −2.000 eV per atom, from bcc K (space group Im-3m), hcp Ti (space group P6_3/mmc), grey As (space group R-3m) and O₂ molecules.", "Magnetism: no moments survive from a start with parallel spins.", "Band gap (RPBE): 3.18 eV, direct, at Γ. The conduction bands are as low at a point near k = (0, 0.33, 0), to within 0.01 eV. Here k is in the reciprocal axes of the conventional cell."]}, "run_times": {"this_calculation": ["The learned potential PET-MAD, first guess at the structure, which DFT may not use (64 atoms): 21 s on 4 vCPUs (AMD EPYC).", "RPBE single point, 2 runs (64 atoms): 23 s (12 k-points, spin-polarised) and 44 s (54 k-points) on 16 vCPUs (AMD EPYC).", "RPBE relaxation (64 atoms, 12 k-points, 9 steps): 43 s on 16 vCPUs (Intel Xeon).", "RPBE single point with band energies, 2 runs (64 atoms, 8 k-points): 20 s (bands at 12 k-points) and 52 s (bands at 28 k-points) on 16 vCPUs (AMD EPYC).", "Together these used 50 vCPU-minutes."]}}